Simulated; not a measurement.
{"step": "Rh(CH3C(CH2)CH3)(CO)2* → Rh(CO)2* + CH3C(CH2)CH3*", "face": "RhAl(110)", "about": "Part of a network of reactions for the thermal atomic layer deposition of RhAl on itself. The slab was cut from the crystal at rev-vdW-DF2's lattice (a = 2.990 Å), and is 6.4 Å thick, with its lowest 50% of atoms held and Al and Rh outermost. In rev-vdW-DF2 it had the lowest surface energy of 8 endings of 5 low-index faces that aren't polar, each in its smallest cell, at chemical potentials midway between those of the film's equilibria with its two neighbouring solids. In rev-vdW-DF2's tests of this slab with Cl, CO and an adatom, a finer k-mesh than the energies' moved an energy of adsorption by up to 0.04 eV (2.3%), a wider cell (where the site was the same) by 0.009 eV (0.5%), and more held layers by 0.06 eV (3.7%), where the percentages are of those energies' mean size.", "method": "Plane-wave PAW DFT in our DFT code. rev-vdW-DF2 made the structures and vibrations, from starts that learned potentials proposed, and r²SCAN+rVV10, optB88-vdW and RPBE are single points on those structures. optB88-vdW is close kin to rev-vdW-DF2, so their agreement shows little, and RPBE has no dispersion, so it binds large fragments too weakly. A star marks what is adsorbed. Each fragment is alone in its cell on a clean face, where a film that grows is crowded and rough. Energies are electronic, with no zero-point energy unless they say so. The slab is Al32Rh32, with its lowest 32 atoms held, in a cell of 1.01 nm² by 25 Å, with a dipole correction. Its k-mesh is 2×2 shifted for structures and 3×3 for energies, which are extrapolated from a Gaussian smearing of 0.2 eV. Each energy had a search for lower electronic states. rev-vdW-DF2's also tested for a magnet, and the other methods have spin only where it found one. Wavenumbers are with the slab held still, so by the reduced mass the stretch of a bond to one of its atoms is too low, by up to about half where that atom is much the lighter. Reactants and products are each at their lowest found, and apart, from runs that aren't among those timed here. Atoms count as bonded within 1.22 times the sum of their covalent radii plus 0.1 Å, and hollows of different stacking aren't told apart.", "search": "The learned potential PET-MAD began 32 scans, and refined the lowest, which it also tried at 24 other places. Another learned potential climbed from 32 copies of the lowest tops. DFT tried 3 of the lowest paths, and a lower one may exist. Moves between sites and conformers are taken to be faster than the step. One calculator jumped between all these structures, which is the likely cause of any warning on its trajectory's energy.", "known_errors": ["Against 15 barriers of small molecules on Ru, Rh, Ir and NiAl, derived from measurements (three are those of functionals that match molecular beams, one of them RPBE), the mean absolute error was 0.41 eV (46% of the mean size) in rev-vdW-DF2, 0.50 (55%) in r²SCAN+rVV10, 0.35 (39%) in optB88-vdW and 0.16 (18%) in RPBE. On average rev-vdW-DF2 put the 7 from the gas 0.56 eV (77%) too low, the 5 splittings on the surface 0.29 eV (31%) too low and the 3 recombinations 0.28 eV (22%) too high. In rev-vdW-DF2, 29 differences between them of over 0.2 eV (0.87 on average) were 58% off, and 86% had the right sign. So rev-vdW-DF2 missed our pass mark (0.2 eV and 25%, with differences under 50% off and 85% right in sign). RPBE met it. Trends between faces are barely tested. No measured case had a halogen, a precursor or a large ligand, or was on Mo or a silicide.", "In all 26 whole reactions that were checked against tabulated enthalpies (of metal halides, carbonyls and RuO₄), all four methods put the way from the gaseous precursor to the film too far uphill, by a mean 1.6 to 1.9 eV a molecule (47% to 57% of the mean size). Their spread doesn't show this error, and how it's shared among the steps is unknown.", "A random 162 steps were searched again on PET-MAD alone, about three times as hard and from another seed. In rev-vdW-DF2 its top was over 0.1 eV lower (about 14% of a typical barrier) in 24, and that much higher in 11. Only 10 of the lower ones were converged saddles that lead to the products, and those were at most 0.5 eV lower.", "As a test of the program alone, VASP made r²SCAN+rVV10 single points on the same structures for 1099 steps of smaller fragments without spin. Its barriers differed from our DFT code's by a mean 0.004 eV (0.6% of their mean size), and by at most 0.03."], "outcome": "The top is a saddle that was converged on DFT's forces, with a negative curvature along its mode. DFT relaxations from its two sides gave the structures before and after it. Those could stop at 0.05 eV/Å, so either may be a shelf and no true minimum.", "top_above_the_reactants_eV": {"rev-vdW-DF2": 0.63, "r²SCAN+rVV10": 0.67, "optB88-vdW": 0.57, "RPBE": 0.3, "range": "0.37 eV, 68% of their mean size (0.10 eV without RPBE)"}, "reaction_energy_eV": {"rev-vdW-DF2": 0.15, "r²SCAN+rVV10": 0.14, "optB88-vdW": 0.24, "RPBE": 0.18, "range": "0.10 eV, 56% of their mean size (0.10 eV without RPBE)", "signs": "agree"}, "rates": {"about": "By transition-state theory, at kT/h over the highest in free energy of the top and the two sides, with no tunnelling, diffusion or count of equivalent paths. Where two fragments meet, a constant is per site, and is to be multiplied by both coverages. The adsorbate's atoms vibrate harmonically on a rigid slab, with imaginary modes and those under 50 cm⁻¹ raised to that, which understates the entropy of what is loosely bound.", "°C": [200, 300, 400], "forward": {"rev-vdW-DF2_zero_point_change_to_the_top_eV": -0.04, "rev-vdW-DF2_prefactor_over_the_top_at_300_°C_per_s": "9.3e+13", "log10_rate_constant_per_s": {"rev-vdW-DF2": [7.6, 8.8, 9.6], "r²SCAN+rVV10": [7.2, 8.4, 9.3], "optB88-vdW": [8.3, 9.3, 10.1], "RPBE": [11.1, 11.7, 12.1], "range": [3.9, 3.3, 2.8], "range_without_RPBE": [1.1, 0.9, 0.8]}}, "backward": {"rev-vdW-DF2_zero_point_change_to_the_top_eV": -0.02, "rev-vdW-DF2_prefactor_over_the_top_at_300_°C_per_s": "5.9e+13", "log10_rate_constant_per_s": {"rev-vdW-DF2": [8.8, 9.7, 10.4], "r²SCAN+rVV10": [8.2, 9.2, 10.0], "optB88-vdW": [10.3, 11.0, 11.5], "RPBE": [12.6, 12.8, 13.0], "range": [4.4, 3.6, 3.0], "range_without_RPBE": [2.1, 1.8, 1.5]}}}, "in_rev-vdW-DF2": {"apart": {"Rh(CH3C(CH2)CH3)(CO)2*": "Rh to 2 Al and 2 Rh; C to 1 Rh (×2)", "Rh(CO)2*": "Rh to 2 Al and 2 Rh; C to 1 Rh (×2)", "CH3C(CH2)CH3*": "C to 1 Rh (×2)"}, "along_the_path": {"before": {"eV_against_the_top_on_the_structures_mesh": -0.5, "parting_Rh1–C5_Å": 2.4, "bonded": "Rh to 2 Al and 2 Rh; C to 1 Rh (×2)"}, "top": {"eV_against_the_top_on_the_structures_mesh": 0.0, "parting_Rh1–C5_Å": 3.52, "bonded": "Rh to 2 Al and 2 Rh; C to 1 Rh (×2)"}, "after": {"eV_against_the_top_on_the_structures_mesh": -0.32, "parting_Rh1–C5_Å": 4.13, "bonded": "Rh to 2 Al and 2 Rh; C to 1 Rh (×4)"}}, "at_the_top": {"bonds_to_the_slab_Å": {"Rh1–Al(s)": [2.38, 2.39], "Rh1–Rh(s)": [2.76, 2.76], "C14–Rh(s)": [2.03], "C16–Rh(s)": [2.04]}, "own_bonds_Å": {"C2–C5": 1.34, "C5–C6": 1.5, "C5–C10": 1.5, "Rh1–C14": 2.04, "C14–O15": 1.18, "Rh1–C16": 2.03, "C16–O17": 1.18}, "bader_charge_e": -1.18, "bader_charges_e": {"Rh1": -0.59, "C2": -0.08, "C5": -0.02, "C6": 0.02, "C10": 0.01, "C14": 0.8, "O15": -1.1, "C16": 0.79, "O17": -1.1}, "work_function_eV": {"clean": 5.05, "with_it": 4.95}, "d_band_centre_of_the_bonded_atoms_when_clean_eV": -1.61, "largest_move_of_a_slab_atom_Å": 0.17, "wavenumbers_cm-1": "44i 30 38 45 59 72 87 94 107 119 159 166 203 208 214 267 368 374 382 396 426 427 429 463 684 804 876 931 959 976 1046 1057 1262 1355 1363 1385 1407 1425 1433 1448 1626 1809 1832 2901 2928 2959 2969 3009 3027 3030 3114", "structure_Å": "Rh1 0.00 0.00 1.67; C2 -0.58 -3.30 3.35; H3 0.49 -3.32 3.54; H4 -0.99 -4.11 2.74; C5 -1.38 -2.36 3.90; C6 -2.86 -2.33 3.66; H7 -3.20 -3.20 3.09; H8 -3.15 -1.42 3.11; H9 -3.41 -2.31 4.62; C10 -0.84 -1.31 4.83; H11 0.26 -1.34 4.89; H12 -1.16 -0.30 4.52; H13 -1.25 -1.45 5.84; C14 1.74 -1.02 1.98; O15 2.33 -1.23 2.98; C16 -1.62 1.19 2.00; O17 -2.09 1.60 3.00; Al(s) 0.92 1.32 -0.10; Al(s) -0.92 -1.29 -0.11; Rh(s) -1.77 1.26 -0.03; Rh(s) 1.78 -1.23 -0.03"}}, "run_times": ["a search for a fragment's poses with the learned potential PET-MAD (81 atoms): 648 s on 16 vCPUs (AMD EPYC).", "a search for a step's saddles with the learned potential PET-MAD (81 atoms): 1,705 s on 16 vCPUs (AMD EPYC).", "rev-vdW-DF2 search for a saddle and its ends in our DFT code, with the learned potential PET-MAD choosing the steps (81 atoms): 4,861 s on 16 vCPUs (Intel Xeon).", "rev-vdW-DF2 relaxation of a slab in our DFT code (64 atoms): 21 s on 16 vCPUs (AMD EPYC).", "rev-vdW-DF2 single point on a slab in our DFT code, with a search for lower electronic states, 3 runs (64 to 81 atoms): 12 to 187 s each on 16 vCPUs (AMD EPYC).", "r²SCAN+rVV10 single point on a slab in our DFT code, with a search for lower electronic states, 2 runs (64 to 81 atoms): 72 to 363 s each on 16 vCPUs (AMD EPYC).", "optB88-vdW single point on a slab in our DFT code, with a search for lower electronic states, 2 runs (64 to 81 atoms): 21 to 48 s each on 16 vCPUs (AMD EPYC).", "RPBE single point on a slab in our DFT code, with a search for lower electronic states, 2 runs (64 to 81 atoms): 18 to 64 s each on 16 vCPUs (AMD EPYC, Intel Xeon).", "searches for saddles and their ends with a learned potential, and not DFT (81 atoms): 36 s on one shared H100.", "rev-vdW-DF2 force constants of an adsorbate by finite differences in our DFT code, 3 runs (81 atoms): 400 to 1,120 s each on 16 vCPUs (AMD EPYC, Intel Xeon)."]}